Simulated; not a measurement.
{"formula": "CsHf2Cl9", "space_group": "P2/c", "property": "relaxed structure and formation energy", "method": {"name": "r²SCAN+rVV10", "program": "dft"}, "notes": ["A learned potential took the relaxation's first steps, and DFT finished it. No distortion of lower symmetry was looked for, except any that an order of spins or orbitals brings, so the crystal may be unstable against one.", "The values with spin–orbit coupling rest on a further run, with no atom moved. All the others leave it out.", "The hull is built from a list of measured and predicted phases of these elements, in the same method. Most of those were relaxed by a learned potential and then loosely by DFT, which in a few left the potential's cell as it was.", "In our tests the cohesive energies of 22 transition metals missed by 0.4 eV per atom on average, and a compound carries its elements' errors in proportion.", "A label such as Cl1 counts that element's sites, in the structure's order.", "The formation energy is relative to bcc Cs, hcp Hf and Cl₂ molecules.", "Our list of phases has no other structure of this formula, so none was compared.", "The gap of a halide in r²SCAN+rVV10 is typically 25 to 35% too narrow, by our tests."], "structure": {"cell": {"a": 9.446, "b": 6.281, "c": 12.403, "beta": 112.41}, "sites": [["Cs", "2e", 0, 0.0949, 0.25], ["Hf", "4g", 0.3244, 0.2523, 0.6291], ["Cl", "2f", 0.5, 0.4511, 0.25], ["Cl", "4g", 0.109, 0.4027, 0.6532], ["Cl", "4g", 0.2062, 0.0765, 0.0538], ["Cl", "4g", 0.2979, 0.4102, 0.4521], ["Cl", "4g", 0.4114, 0.0967, 0.8401]], "relaxed_in": "r²SCAN+rVV10", "before_relaxation": {"source": "a guess, made by putting other elements into another crystal's structure, and relaxing or resizing it with learned potentials", "space_group": "P2/c", "cell": {"a": 9.693, "b": 6.534, "c": 12.552, "beta": 113.12}, "sites": [["Cs", "2e", 0, 0.1044, 0.25], ["Hf", "4g", 0.3214, 0.2447, 0.6329], ["Cl", "2f", 0.5, 0.4695, 0.25], ["Cl", "4g", 0.1151, 0.386, 0.6634], ["Cl", "4g", 0.2073, 0.0747, 0.0592], ["Cl", "4g", 0.2875, 0.4022, 0.4565], ["Cl", "4g", 0.4202, 0.1004, 0.8435]]}}, "values": {"formation_energy_eV_per_atom": -2.264, "energy_above_hull_meV_per_atom": 0, "cohesive_energy_eV_per_atom": 4.43, "band_gap_eV": 4.31, "gap_is_direct": false, "least_direct_gap_eV": 4.38, "density_g_per_cm3": 3.95, "volume_Å3_per_atom": 28.35, "magnetic_order": "none", "formation_energy_with_spin_orbit_eV_per_atom": -2.262, "band_gap_with_spin_orbit_eV": 4.27, "least_direct_gap_with_spin_orbit_eV": 4.34, "dimensions_of_bonding": 3, "is_polar": false, "nearest_neighbours_Å": {"Hf–Cl": 2.33, "Cs–Cl": 3.57}, "neighbours": {"Cs": "12 Cl at 3.57 to 3.81 Å [CsCl₁₂ anticuboctahedron]", "Hf": "6 Cl at 2.33 to 2.61 Å [HfCl₆ octahedron, uneven bonds, angles 78 to 99°]", "Cl1": "2 Hf at 2.56 Å (87° apart)", "Cl2 and Cl3": "1 Hf at 2.36 Å and 2 Cs at 3.64 to 3.68 Å", "Cl4": "1 Hf at 2.33 Å and 1 Cs at 3.57 Å", "Cl5": "2 Hf at 2.57 and 2.61 Å (86° apart) and 1 Cs at 3.81 Å"}, "shortest_distances_of_other_pairs_Å": {"Hf–Hf": 3.52}, "lowest_mixture_of_other_formulas": [{"formula": "HfCl4", "space_group": "P2/c", "share_of_atoms": 0.625, "formation_energy_eV_per_atom": -2.168, "structure_is_from": "the Materials Project"}, {"formula": "Cs2HfCl6", "space_group": "Fm-3m", "share_of_atoms": 0.375, "formation_energy_eV_per_atom": -2.414, "structure_is_from": "the Materials Project"}], "energy_above_that_mixture_meV_per_atom": -3}, "notes_on_the_results": {"notes": ["Through its 6 Cl, Hf shares a face with 1 Hf. That count leaves out Cs.", "No moments survive from a start with parallel spins.", "The band gap is indirect, from a point near k = (0, 0.4, 0) to the zone-boundary point k = (0.5, 0, 0). The least direct gap lies at a point near k = (0.5, 0.29, 0). Here k is in the reciprocal axes of the conventional cell."], "on_the_method": {"known_error": "On compounds with a large volume per atom in our tests, it missed measured formation enthalpies by 0.06 eV per atom and volumes by 1.7% on average. Its competing phases and elements may have used any of our builds. Put on one zero, their energies agreed within 0.13 meV per atom in nine of ten, but about one magnetic run in fifty ended in another state."}}, "run_times": {"relaxation_and_ground_state": ["The learned potential PET-MAD, first guess at the structure, which DFT may not use (24 atoms): 15 s on 4 vCPUs (AMD EPYC).", "r²SCAN+rVV10 single point, 2 runs (24 atoms): 14 s (12 k-points, spin-polarised) and 22 s (60 k-points) on 16 vCPUs (Intel Xeon).", "r²SCAN+rVV10 single point (24 atoms, 12 k-points): 30 s on 4 vCPUs (Intel Xeon).", "r²SCAN+rVV10 relaxation (24 atoms, 12 k-points, 6 steps): 14 s on 16 vCPUs (Intel Xeon).", "r²SCAN+rVV10 single point with band energies, 3 runs (24 atoms, 12 k-points): from 15 s (bands at 30 k-points) to 24 s (bands at 23 k-points) on 16 vCPUs (Intel Xeon), summing to 62 s.", "r²SCAN+rVV10+SOC single point with band energies (24 atoms, 12 k-points, bands at 16 k-points): 45 s on 16 vCPUs (Intel Xeon).", "Together these used 45 vCPU-minutes."]}}